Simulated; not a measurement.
{"formula": "Y2Mo3O12", "space_group": "Pba2", "property": "phonon spectrum", "method": {"name": "harmonic phonons by finite displacements in r²SCAN", "program": "The DFT code for the forces and phonopy 4.13 for the interpolation, with our own scripts for the force constants and sums", "known_error": "In our tests of r²SCAN on insulators without moments, the highest optical frequency at Γ, without any longitudinal shift, was typically 1.3% from the measured one (91 crystals) and the entropy at 298 K 1.2% (62), with nine in ten within about 6 and 4%, but one soft polar mode was 30% too low."}, "notes": ["The force constants are from frozen waves at 8 distinct wavevectors, on a superlattice that is at least 20 Å across.", "The LO–TO splitting is from Born charges and ε∞ found by perturbation theory with r²SCAN.", "The optical frequencies at Γ are without the shift of the longitudinal modes.", "The sums over the modes are given whether or not the crystal survives to each temperature, and leave out anharmonicity and thermal expansion.", "An instability between the calculated wavevectors could be missed, as could a weak one to a uniform strain.", "The Debye temperature is that of a Debye spectrum with the same mean frequency, and can lie far from the usual one, which rests on the sound waves.", "The dispersion's lines are in the reciprocal axes of the conventional cell, and run from Γ up to the wave that doubles the primitive cell. A point with * is interpolated, which is least sure for the lowest branches, and can make a real mode imaginary. At ζ = 0 the longitudinal modes have their shift for that direction. Only the lowest and the highest modes are listed, and … stands for the rest.", "Wavevectors q are in the reciprocal axes of the conventional cell.", "The remaining notes are on the crystal's structure and ground state.", "A real form can lie above another if it is made at high pressure or temperature. DFT can also misrank two forms, as r²SCAN puts rutile above anatase, and hcp Co above bcc.", "In a wide-gap oxide of Ti, V, Nb, Ta, Mo or W, the gap in r²SCAN is typically 0 to 15% below the measured edge of absorption, by our tests."], "caution": "The crystal's structure or ground state is in some doubt; see the notes after the results.", "values": {"has_imaginary_modes": false, "highest_frequency_cm-1": 1005, "optical_frequencies_at_gamma_cm-1": [46, 47, 54, 57, 58, 62, 64, 69, 75, 75, 81, 82, 82, 83, 86, 88, 90, 92, 94, 94, 94, 98, 99, 102, 104, 104, 105, 109, 111, 112, 114, 116, 118, 119, 122, 127, 128, 129, 130, 134, 135, 138, 140, 143, 148, 148, 150, 150, 157, 157, 160, 162, 165, 169, 170, 171, 173, 176, 178, 180, 181, 181, 181, 182, 182, 186, 188, 192, 194, 195, 199, 206, 207, 208, 212, 213, 214, 215, 220, 220, 223, 224, 224, 227, 228, 232, 239, 240, 242, 246, 248, 252, 252, 283, 285, 290, 291, 294, 295, 299, 300, 301, 302, 302, 308, 308, 310, 311, 313, 315, 317, 318, 318, 320, 322, 325, 326, 329, 330, 330, 331, 335, 335, 336, 338, 341, 342, 344, 344, 348, 349, 353, 353, 358, 358, 360, 360, 361, 362, 363, 363, 368, 375, 377, 378, 379, 382, 382, 387, 394, 397, 406, 406, 751, 753, 759, 763, 814, 816, 816, 816, 818, 820, 827, 829, 831, 836, 838, 840, 841, 845, 846, 848, 851, 857, 857, 858, 859, 859, 864, 867, 870, 928, 929, 938, 940, 941, 941, 954, 956, 956, 960, 961, 961, 967, 976, 978, 981, 987, 990, 998], "highest_longitudinal_frequency_at_gamma_cm-1": 1005, "frequencies_at_zone_boundary_cm-1": {"q = (0, 0, 1/2)": [38, 39, 41, 43, 44, 45, 54, 57, 58, 59, 62, 62, 63, 64, 68, 70, 79, 85, 86, 90, 90, 92, 97, 98, 100, 100, 105, 107, 110, 112, 112, 113, 114, 114, 116, 117, 119, 124, 124, 129, 130, 132, 134, 142, 142, 143, 144, 146, 147, 151, 153, 154, 157, 158, 161, 163, 164, 168, 171, 175, 177, 179, 180, 180, 181, 184, 186, 186, 187, 190, 195, 196, 196, 199, 201, 203, 205, 215, 216, 219, 221, 222, 223, 226, 226, 227, 230, 231, 234, 239, 240, 241, 246, 251, 252, 254, 285, 286, 289, 291, 293, 296, 296, 297, 301, 304, 304, 306, 308, 309, 311, 313, 315, 317, 319, 320, 323, 325, 325, 326, 330, 330, 331, 334, 335, 336, 338, 340, 342, 344, 347, 347, 348, 349, 351, 352, 355, 357, 358, 359, 360, 362, 363, 365, 374, 378, 379, 382, 382, 383, 387, 389, 394, 395, 409, 409, 751, 753, 759, 763, 815, 816, 818, 818, 819, 819, 829, 829, 831, 836, 838, 838, 839, 844, 846, 852, 853, 854, 858, 859, 859, 862, 864, 867, 929, 929, 938, 939, 940, 941, 950, 957, 958, 961, 962, 964, 967, 975, 975, 980, 987, 988, 991, 1005], "q = (1/2, 0, 0)": [41, 41, 43, 43, 53, 53, 59, 59, 65, 65, 72, 72, 76, 76, 83, 83, 88, 88, 90, 90, 91, 91, 97, 97, 99, 99, 103, 103, 107, 107, 111, 111, 114, 114, 117, 117, 120, 120, 124, 124, 131, 131, 134, 134, 138, 138, 142, 142, 150, 150, 152, 152, 158, 158, 165, 165, 166, 166, 169, 169, 173, 173, 180, 180, 186, 186, 188, 188, 191, 191, 195, 195, 199, 199, 202, 202, 212, 212, 214, 214, 222, 222, 225, 225, 226, 226, 228, 228, 231, 231, 240, 240, 243, 243, 254, 254, 287, 287, 293, 293, 297, 297, 299, 299, 303, 303, 308, 308, 310, 310, 313, 313, 315, 315, 321, 321, 324, 324, 326, 326, 330, 330, 331, 331, 335, 335, 336, 336, 341, 341, 346, 346, 348, 348, 350, 350, 353, 353, 357, 357, 360, 360, 364, 364, 370, 370, 373, 373, 383, 383, 389, 389, 394, 394, 410, 410, 757, 757, 772, 772, 809, 809, 818, 818, 820, 820, 826, 826, 839, 839, 844, 844, 846, 846, 850, 850, 852, 852, 857, 857, 861, 861, 868, 868, 914, 914, 936, 936, 941, 941, 950, 950, 956, 956, 961, 961, 972, 972, 978, 978, 987, 987, 994, 994], "q = (0, 1/2, 0)": [42, 42, 44, 44, 56, 56, 62, 62, 68, 68, 72, 72, 73, 73, 82, 82, 84, 84, 88, 88, 96, 96, 99, 99, 99, 99, 102, 102, 105, 105, 111, 111, 114, 114, 118, 118, 121, 121, 125, 125, 128, 128, 130, 130, 135, 135, 146, 146, 151, 151, 154, 154, 160, 160, 161, 161, 167, 167, 169, 169, 176, 176, 181, 181, 185, 185, 187, 187, 191, 191, 196, 196, 198, 198, 203, 203, 211, 211, 215, 215, 219, 219, 221, 221, 228, 228, 231, 231, 233, 233, 239, 239, 245, 245, 253, 253, 288, 288, 295, 295, 298, 298, 300, 300, 302, 302, 305, 305, 309, 309, 314, 314, 317, 317, 320, 320, 322, 322, 327, 327, 329, 329, 330, 330, 334, 334, 337, 337, 343, 343, 344, 344, 347, 347, 351, 351, 354, 354, 356, 356, 357, 357, 367, 367, 372, 372, 374, 374, 380, 380, 389, 389, 397, 397, 408, 408, 754, 754, 774, 774, 810, 810, 817, 817, 820, 820, 824, 824, 839, 839, 845, 845, 846, 846, 850, 850, 855, 855, 855, 855, 862, 862, 866, 866, 912, 912, 935, 935, 941, 941, 951, 951, 959, 959, 960, 960, 972, 972, 978, 978, 987, 987, 994, 994], "q = (1/2, 1/2, 1/2)": [44, 44, 45, 45, 56, 56, 60, 60, 65, 65, 66, 66, 77, 77, 77, 77, 84, 84, 84, 84, 89, 89, 92, 92, 99, 99, 104, 104, 110, 110, 113, 113, 118, 118, 120, 120, 127, 127, 128, 128, 135, 135, 137, 137, 141, 141, 142, 142, 152, 152, 155, 155, 160, 160, 161, 161, 168, 168, 171, 171, 179, 179, 180, 180, 186, 186, 190, 190, 194, 194, 194, 194, 206, 206, 208, 208, 209, 209, 210, 210, 218, 218, 222, 222, 223, 223, 228, 228, 230, 230, 233, 233, 241, 241, 241, 241, 294, 294, 296, 296, 298, 298, 300, 300, 305, 305, 306, 306, 312, 312, 313, 313, 319, 319, 321, 321, 323, 323, 324, 324, 328, 328, 329, 329, 334, 334, 336, 336, 340, 340, 341, 341, 344, 344, 347, 347, 352, 352, 353, 353, 364, 364, 365, 365, 371, 371, 371, 371, 389, 389, 390, 390, 400, 400, 403, 403, 769, 769, 771, 771, 811, 811, 813, 813, 823, 823, 824, 824, 842, 842, 842, 842, 851, 851, 851, 851, 854, 854, 856, 856, 860, 860, 861, 861, 920, 920, 922, 922, 947, 947, 948, 948, 962, 962, 963, 963, 973, 973, 974, 974, 991, 991, 992, 992], "q = (0, 1/2, 1/2)": [45, 45, 48, 48, 53, 53, 56, 56, 61, 61, 67, 67, 70, 70, 76, 76, 83, 83, 87, 87, 89, 89, 96, 96, 99, 99, 101, 101, 107, 107, 114, 114, 121, 121, 123, 123, 125, 125, 126, 126, 132, 132, 137, 137, 137, 137, 141, 141, 148, 148, 150, 150, 157, 157, 161, 161, 169, 169, 170, 170, 178, 178, 186, 186, 187, 187, 190, 190, 190, 190, 198, 198, 200, 200, 204, 204, 206, 206, 215, 215, 217, 217, 221, 221, 227, 227, 228, 228, 234, 234, 238, 238, 247, 247, 250, 250, 290, 290, 294, 294, 298, 298, 299, 299, 303, 303, 304, 304, 309, 309, 310, 310, 318, 318, 320, 320, 324, 324, 325, 325, 329, 329, 330, 330, 335, 335, 339, 339, 343, 343, 344, 344, 348, 348, 351, 351, 351, 351, 355, 355, 357, 357, 369, 369, 375, 375, 378, 378, 381, 381, 389, 389, 397, 397, 407, 407, 754, 754, 775, 775, 810, 810, 817, 817, 822, 822, 824, 824, 839, 839, 842, 842, 845, 845, 850, 850, 851, 851, 856, 856, 860, 860, 865, 865, 922, 922, 935, 935, 942, 942, 950, 950, 961, 961, 963, 963, 971, 971, 977, 977, 988, 988, 996, 996], "q = (1/2, 0, 1/2)": [46, 46, 47, 47, 51, 51, 56, 56, 61, 61, 67, 67, 70, 70, 74, 74, 79, 79, 84, 84, 95, 95, 97, 97, 101, 101, 102, 102, 110, 110, 114, 114, 117, 117, 122, 122, 126, 126, 128, 128, 133, 133, 135, 135, 137, 137, 143, 143, 146, 146, 150, 150, 157, 157, 162, 162, 167, 167, 171, 171, 177, 177, 184, 184, 186, 186, 189, 189, 192, 192, 197, 197, 199, 199, 203, 203, 208, 208, 217, 217, 220, 220, 222, 222, 224, 224, 230, 230, 232, 232, 236, 236, 247, 247, 252, 252, 288, 288, 293, 293, 298, 298, 300, 300, 301, 301, 305, 305, 307, 307, 314, 314, 317, 317, 320, 320, 325, 325, 325, 325, 327, 327, 331, 331, 334, 334, 338, 338, 343, 343, 345, 345, 346, 346, 350, 350, 354, 354, 356, 356, 359, 359, 364, 364, 375, 375, 377, 377, 384, 384, 389, 389, 394, 394, 408, 408, 757, 757, 772, 772, 809, 809, 817, 817, 822, 822, 826, 826, 840, 840, 842, 842, 842, 842, 850, 850, 854, 854, 856, 856, 859, 859, 865, 865, 921, 921, 935, 935, 944, 944, 950, 950, 958, 958, 965, 965, 971, 971, 977, 977, 988, 988, 995, 995], "q = (1/2, 1/2, 0)": [48, 48, 49, 49, 56, 56, 57, 57, 67, 67, 68, 68, 79, 79, 82, 82, 87, 87, 91, 91, 93, 93, 95, 95, 100, 100, 102, 102, 110, 110, 110, 110, 114, 114, 117, 117, 124, 124, 124, 124, 133, 133, 135, 135, 142, 142, 143, 143, 146, 146, 150, 150, 159, 159, 160, 160, 172, 172, 172, 172, 175, 175, 179, 179, 185, 185, 186, 186, 197, 197, 199, 199, 204, 204, 207, 207, 210, 210, 214, 214, 216, 216, 218, 218, 227, 227, 229, 229, 232, 232, 238, 238, 240, 240, 241, 241, 294, 294, 295, 295, 298, 298, 299, 299, 302, 302, 303, 303, 309, 309, 311, 311, 321, 321, 322, 322, 323, 323, 325, 325, 332, 332, 334, 334, 336, 336, 337, 337, 340, 340, 340, 340, 343, 343, 345, 345, 351, 351, 355, 355, 363, 363, 364, 364, 367, 367, 368, 368, 389, 389, 390, 390, 400, 400, 403, 403, 768, 768, 770, 770, 810, 810, 811, 811, 824, 824, 825, 825, 844, 844, 844, 844, 851, 851, 852, 852, 854, 854, 856, 856, 863, 863, 866, 866, 915, 915, 915, 915, 947, 947, 949, 949, 960, 960, 961, 961, 974, 974, 975, 975, 990, 990, 992, 992]}, "dispersion_cm-1": {"(ζ, 0, 0)": {"ζ = 0": [0, 0, 0, 46, 47, 54, 57, 57, 62, 64, 69, 75, 76, 81, 82, 82, 83, "…", 981, 987, 987, 990, 998], "ζ = 1/4*": [22, 23, 34, 46, 47, 56, 57, 63, 63, 69, 70, 71, 73, 76, 78, "…", 980, 987, 988, 991, 997], "ζ = 1/2": [41, 41, 43, 43, 53, 53, 59, 59, 65, 65, 72, 72, 76, 76, 83, 83, 88, 88, 90, 90, 91, 91, 97, 97, 99, 99, 103, 103, 107, 107, "…", 961, 961, 972, 972, 978, 978, 987, 987, 994, 994]}, "(0, ζ, 0)": {"ζ = 0": [0, 0, 0, 46, 47, 54, 57, 57, 62, 64, 69, 75, 75, 81, 82, 82, 83, "…", 981, 985, 987, 990, 998], "ζ = 1/4*": [22, 23, 36, 48, 53, 56, 56, 58, 63, 69, 70, 73, 74, 78, 79, "…", 980, 986, 987, 991, 997], "ζ = 1/2": [42, 42, 44, 44, 56, 56, 62, 62, 68, 68, 72, 72, 73, 73, 82, 82, 84, 84, 88, 88, 96, 96, 99, 99, 99, 99, 102, 102, 105, 105, "…", 960, 960, 972, 972, 978, 978, 987, 987, 994, 994]}, "(0, 0, ζ)": {"ζ = 0": [0, 0, 0, 46, 48, 54, 57, 57, 62, 64, 69, 75, 75, 81, 82, 82, 83, 86, "…", 981, 986, 987, 990, 1005], "ζ = 1/4*": [21, 22, 41, 44, 50, 51, 56, 56, 57, 58, 67, 67, 69, 70, 73, "…", 981, 987, 988, 991, 1005], "ζ = 1/2": [38, 39, 41, 43, 44, 45, 54, 57, 58, 59, 62, 62, 63, 64, 68, 70, "…", 980, 987, 988, 991, 1005]}}, "density_of_states": {"bin_width_cm-1": 100, "percent_of_modes": [12, 23, 15, 24, 1, 0, 0, 2, 12, 10, 0]}, "mean_frequency_cm-1": 377, "mean_frequency_by_element_cm-1": {"Y": 180, "Mo": 303, "O": 428}, "debye_temperature_of_the_mean_frequency_K": 723, "widest_gap_cm-1": 332, "branch_groups": [{"branches": 96, "range_cm-1": [0, 268], "kinetic_energy_percent": {"O": 53, "Mo": 24, "Y": 23}}, {"branches": 60, "range_cm-1": [283, 419], "kinetic_energy_percent": {"O": 87}}, {"branches": 4, "range_cm-1": [751, 775], "kinetic_energy_percent": {"O": 79, "Mo": 21}}, {"branches": 24, "range_cm-1": [808, 870], "kinetic_energy_percent": {"O": 80, "Mo": 20}}, {"branches": 20, "range_cm-1": [894, 1005], "kinetic_energy_percent": {"O": 93}}], "zero_point_energy_meV_per_atom": 70.1, "vibrational_free_energy_meV_per_atom": {"50 K": 70, "100 K": 68, "200 K": 56, "298 K": 37, "600 K": -58, "1000 K": -237}, "vibrational_entropy_J_per_K_mol_atoms": {"50 K": 2.1, "100 K": 6.6, "200 K": 15.4, "298 K": 22.2, "600 K": 36.8, "1000 K": 48.8}, "isochoric_heat_capacity_J_per_K_mol_atoms": {"50 K": 4.1, "100 K": 9.5, "200 K": 15.6, "298 K": 18.6, "600 K": 22.6, "1000 K": 24.0}, "isochoric_specific_heat_at_298_K_J_per_g_K": 0.482, "mean_on_site_force_constant_N_per_m": {"Y": 206, "Mo": 991, "O": 261}, "rms_displacement_along_one_axis_at_298_K_Å": {"Y": 0.082, "Mo": 0.083, "O": 0.128}, "rms_displacement_along_one_axis_at_0_K_Å": {"Y": 0.037, "Mo": 0.036, "O": 0.067}, "rms_displacement_by_axis_at_298_K_Å": {"Y": {"a": 0.083, "b": 0.082, "c": 0.083}, "Mo": {"a": 0.084, "b": 0.083, "c": 0.081}, "O": {"a": 0.127, "b": 0.129, "c": 0.128}}}, "structure": {"cell": {"a": 10.319, "b": 10.353, "c": 10.601}, "sites": [["Y", "4c", 0.0067, 0.1876, 0], ["Y", "4c", 0.1878, 0.5038, 0.4744], ["Mo", "4c", 0.0026, 0.7937, 0.38], ["Mo", "4c", 0.205, 0.5119, 0.0936], ["Mo", "4c", 0.2422, 0.7563, 0.7368], ["O", "4c", 0.0065, 0.3726, 0.4284], ["O", "4c", 0.0224, 0.1951, 0.2166], ["O", "4c", 0.1188, 0.1168, 0.4566], ["O", "4c", 0.1141, 0.3854, 0.0278], ["O", "4c", 0.122, 0.8291, 0.8306], ["O", "4c", 0.1279, 0.9945, 0.0476], ["O", "4c", 0.1446, 0.1807, 0.837], ["O", "4c", 0.1546, 0.665, 0.0419], ["O", "4c", 0.1589, 0.8475, 0.4185], ["O", "4c", 0.1695, 0.6421, 0.6363], ["O", "4c", 0.1823, 0.3746, 0.6427], ["O", "4c", 0.1921, 0.5105, 0.2583]], "relaxed_in": "r²SCAN", "starting_structure": "a measured one from the Crystallography Open Database"}, "ground_state": {"method": "r²SCAN", "program": "dft", "energy_above_hull_meV_per_atom": 7, "magnetic_order": "none"}, "notes_on_the_results": {"notes": ["The zone's boundary is listed only where a wave doubles the cell. The softest mode there has 38% of its kinetic energy on Mo, 35% on O and 27% on Y. O moves furthest.", "The remaining notes are on the crystal's structure and ground state.", "The crystal lies 7 meV per atom above another structure of this formula, one built by analogy with a form of Sm₂Mo₃O₁₂, in space group C2/c."]}, "run_times": {"this_property": ["r²SCAN single point, 460 runs: from 14 s (68 atoms, 16 k-points) to 2.9 min (136 atoms, 8 k-points) on 16 vCPUs, summing to 8.9 h.", "r²SCAN DFPT permittivity and Born charges with their ground state (68 atoms, 3×3×3 k-mesh, further k-points of its own for the field's response): 4.9 min on 16 vCPUs (Intel Xeon).", "phonopy, phonon spectrum and thermal properties from given force constants (68 atoms): 48 s on 4 vCPUs (Intel Xeon).", "phonopy, phonon density of states from given force constants (68 atoms): 4 s on 4 vCPUs (Intel Xeon).", "phonopy, phonon dispersion from given force constants (68 atoms): 5 s on 4 vCPUs (Intel Xeon).", "Together these used 143 vCPU-hours."]}}